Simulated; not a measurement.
{"material": "amorphous SiO₂/largely crystalline HfO₂ with an oxide layer of 75% Zr and 25% Gd", "family": "dipole layers between amorphous silica and largely crystalline hafnia", "design": {"dopant": "Gd", "codopant": "Zr", "share": 75}, "added_cations_1e14_per_cm2": {"Gd": 1.81, "Zr": 5.44}, "method": "Learned potentials made this structure. NEP89 quenched the two films, and PET-MAD relaxed them, and then, with every mass set to 25 u, melted the middle of the stack at 5000 K, held it at 3200 K for 4.5 ps, cooled it to 1400 K in 9 ps and then to 100 K, and relaxed it. r²SCAN in VASP at 420 eV (PAW, Γ point, dipole correction) then relaxed it for up to 12 steps, towards 0.12 eV/Å. Atoms tagged 0 stayed where the potentials put them, and those tagged 2 moved as one body. A threshold shift is the vacuum step of a blank, which is the same stack with a layer of HfO₂, less this stack's. The learned potential is poor for open 4f shells, so it melted Y in place of Gd, and only the DFT relaxation tells the two apart. There Gd is trivalent, with its 4f electrons held in the core, so their levels are left out of the gap. Our DFT code has no PAW file of Eu, Gd or Yb with 4f in the core, so VASP calculated these cells. The undoped ones are our DFT code's.", "check_against_measurements": "This method missed its check: for six elements, differences between mean shifts were 0.32 V off, where 0.25 was allowed and predicting no change gives 0.44. That supports a large change's direction, and not its size. The other quantities are unchecked. Measured with Gd alone, in other stacks: about −0.35 V from a cap of unknown dose, though +0.11 V without the gate's silicon overlayer (Caraveo-Frescas et al., Applied Physics Letters, 2012). No measured shift was compared for Zr.", "limits": "There is no silicon channel, gate metal or fixed charge, and the layer was put at the interface by hand. The potentials have no explicit long-range electrostatics. PET-MAD's energies favour large dipoles more than r²SCAN's do, so it probably exaggerates differences between layers. The slab's free faces can set its gap. The melt's height is fixed by an assumed volume for each oxide, which the added thickness mostly repeats.", "note": "This is one small glass. Its step scatters from glass to glass by 0.6 to 1.2 V, depending on the layer, so only the mean of many is a prediction. A state's shares are of its weight inside VASP's PAW spheres, and another division would give other shares.", "zero_of_the_shifts": "The blank only adds HfO₂ to HfO₂, which should shift nothing, yet its vacuum step lies 0.26 ± 0.05 V from that of the stack with no layer, for an unknown cause. So the zero of these shifts is unsure by about that much, and those from the blank were mostly more negative than the measured ones. This layer's mean shift is negative from the blank and positive from the stack with no layer, so the calculation doesn't show which way it moves a threshold.", "threshold_shift_of_all_cells_V": {"mean": -0.094, "standard_error": 0.072, "cells": 128, "mean_from_the_stack_with_no_layer": 0.171}, "r2SCAN": {"vacuum_step_hafnia_less_silica_eV": -1.378, "slab_gap_eV": 4.08, "highest_filled_state_shares": {"O": 0.91, "Si": 0.0, "Hf": 0.06, "Zr": 0.0, "Gd": 0.03}, "lowest_empty_state_shares": {"O": 0.14, "Si": 0.01, "Hf": 0.14, "Zr": 0.63, "Gd": 0.09}, "threshold_shift_V": 0.371, "largest_force_left_eV_per_angstrom": 0.109, "dopants": {"Gd": {"effective_coordination_number": 6.17, "oxygen_bond_angstrom": 2.357, "share_of_its_oxygens_on_Si": 0.07, "share_of_its_oxygens_on_Hf": 1.0}, "Zr": {"effective_coordination_number": 4.6, "oxygen_bond_angstrom": 2.045, "share_of_its_oxygens_on_Si": 0.33, "share_of_its_oxygens_on_Hf": 0.78}}, "Si_O_Si_bridges": 40, "oxygens_on_one_Si": 16, "O_O_bonds": 0}, "structure_from_the_learned_potentials": {"cell_angstrom": [10.5, 10.5, 29.0], "elements": "O Si O Si O O O O O O Si O Si O O O O Si O Si O O O Si O O Si O O O O Si Si Si O O Si O Si O O O O O O O Si Si Si O Si O Si Si O Si O O O O Si O Si Si O O O O O O Si O O Hf O O Hf Hf Hf Hf O Hf O O Hf O Hf Hf Hf Hf O Hf O O O Hf O O Hf Hf O O O O O O O O O O O Hf Hf O O O O O Hf O Hf Hf O Hf Hf O O O Hf O O O O O O O Hf O O O O O O O O O Zr O Zr O O Gd O Zr Zr O O O O Zr Gd O O O Zr O O", "tags": "01110011101001001010010001100110000011100011000111010000011110111111101121121222211212222111122112211222212212121121222121121112222112111112121111111111111111111111111", "positions_angstrom": [[3.092, 1.121, 7.502], [1.48, 10.222, 11.054], [5.508, 5.984, 9.396], [6.673, 9.015, 11.068], [2.183, 6.984, 5.711], [3.866, 6.94, 7.752], [1.63, 2.226, 9.466], [0.395, 6.367, 10.516], [0.78, 1.461, 14.081], [9.058, 6.115, 8.42], [1.126, 0.707, 15.442], [5.565, 9.463, 7.344], [1.804, 0.98, 8.468], [0.633, 4.488, 8.719], [3.583, 2.873, 5.688], [0.832, 9.074, 6.35], [9.63, 3.07, 10.208], [8.568, 6.41, 6.91], [1.944, 10.205, 9.483], [7.041, 9.083, 7.906], [3.903, 4.361, 7.985], [1.37, 8.794, 11.802], [1.005, 6.893, 8.023], [4.42, 4.039, 6.471], [9.868, 6.897, 6.021], [6.054, 7.561, 11.518], [7.074, 7.027, 16.74], [9.535, 0.22, 5.342], [8.294, 2.97, 7.971], [2.583, 0.541, 11.934], [5.562, 10.062, 11.556], [8.001, 0.454, 5.874], [0.483, 0.132, 6.076], [3.167, 1.306, 5.897], [6.786, 10.088, 5.136], [8.024, 4.979, 6.287], [1.746, 5.708, 11.212], [7.677, 5.679, 11.239], [5.965, 3.357, 11.628], [7.524, 7.674, 7.152], [7.779, 2.079, 5.696], [0.487, 0.898, 7.523], [6.943, 8.884, 9.478], [7.92, 5.654, 14.061], [7.997, 10.326, 7.404], [5.934, 3.531, 6.678], [3.774, 6.914, 6.107], [8.23, 2.557, 9.56], [0.688, 3.424, 9.936], [2.389, 1.341, 16.224], [7.532, 3.424, 6.62], [5.259, 4.848, 11.605], [3.947, 5.738, 8.858], [5.308, 9.598, 5.747], [4.627, 8.132, 5.396], [0.841, 7.464, 6.499], [4.285, 0.281, 5.33], [8.194, 0.998, 10.006], [8.115, 9.495, 11.681], [1.351, 9.602, 15.204], [8.89, 0.416, 11.384], [4.343, 5.45, 5.643], [0.083, 5.992, 8.961], [6.103, 6.072, 10.889], [6.871, 3.158, 10.29], [2.097, 6.284, 12.694], [1.426, 4.097, 11.232], [2.957, 5.895, 10.114], [10.471, 0.295, 11.081], [1.712, 0.873, 5.265], [8.143, 4.945, 12.6], [7.016, 3.706, 12.895], [3.691, 3.106, 21.857], [1.442, 5.066, 18.358], [0.419, 4.363, 14.846], [8.891, 8.352, 23.811], [1.88, 8.228, 13.59], [10.188, 3.101, 23.44], [2.277, 8.353, 22.339], [4.94, 3.101, 23.441], [6.412, 10.101, 22.049], [6.629, 4.61, 18.484], [7.394, 6.693, 18.33], [8.94, 6.6, 21.854], [9.442, 10.113, 19.827], [8.891, 1.354, 23.811], [10.188, 6.6, 23.439], [10.189, 10.1, 23.44], [7.525, 1.351, 22.336], [4.56, 1.61, 16.747], [10.291, 5.182, 19.788], [3.816, 6.82, 19.776], [5.876, 8.031, 16.369], [8.94, 10.1, 21.854], [3.642, 8.354, 23.815], [9.676, 5.905, 15.35], [7.857, 8.535, 20.253], [3.642, 4.858, 23.815], [2.276, 4.854, 22.34], [4.106, 2.916, 19.759], [5.519, 3.013, 18.237], [0.832, 4.852, 23.862], [3.642, 1.354, 23.814], [8.891, 4.853, 23.812], [1.163, 6.603, 22.05], [2.52, 4.711, 16.694], [8.942, 3.102, 21.853], [6.085, 8.35, 23.859], [5.301, 2.938, 15.475], [6.413, 3.101, 22.051], [4.216, 5.248, 14.322], [4.939, 10.1, 23.44], [9.77, 2.693, 13.796], [4.873, 0.983, 19.732], [6.084, 1.351, 23.862], [7.787, 1.072, 20.229], [1.162, 3.102, 22.052], [1.163, 10.103, 22.051], [7.526, 4.851, 22.336], [10.225, 8.235, 19.188], [2.275, 1.353, 22.34], [9.444, 3.305, 19.76], [8.557, 10.232, 18.072], [7.525, 8.352, 22.336], [3.35, 10.012, 19.62], [2.569, 4.763, 20.083], [5.056, 5.164, 19.558], [3.691, 10.103, 21.856], [4.939, 6.601, 23.44], [6.412, 6.601, 22.049], [3.691, 6.604, 21.855], [1.616, 10.035, 18.446], [6.548, 5.436, 16.466], [0.833, 8.352, 23.863], [2.449, 1.421, 20.178], [6.486, 0.869, 17.06], [1.396, 1.55, 18.203], [7.792, 4.759, 20.17], [2.48, 6.888, 18.279], [0.833, 1.351, 23.864], [0.022, 6.137, 17.213], [6.084, 4.85, 23.862], [2.469, 8.338, 20.353], [3.735, 8.956, 13.62], [8.756, 1.423, 12.631], [4.997, 2.241, 12.174], [8.977, 6.8, 19.711], [8.438, 7.397, 16.037], [4.334, 0.406, 12.809], [4.88, 8.509, 19.51], [10.33, 1.405, 19.663], [6.46, 10.132, 19.054], [10.454, 0.955, 16.598], [4.256, 9.004, 15.714], [8.351, 1.529, 16.976], [4.088, 10.075, 17.463], [0.419, 3.317, 18.232], [3.143, 2.577, 18.081], [8.233, 3.205, 18.138], [2.326, 5.443, 14.967], [1.02, 8.214, 17.251], [4.646, 0.383, 14.927], [8.5, 2.601, 15.288], [9.573, 4.3, 12.58], [5.932, 4.51, 14.674], [2.824, 7.452, 15.559], [0.491, 7.08, 14.64]]}, "structure_after_r2SCAN": {"cell_angstrom": [10.5, 10.5, 29.0], "elements": "O Si O Si O O O O O O Si O Si O O O O Si O Si O O O Si O O Si O O O O Si Si Si O O Si O Si O O O O O O O Si Si Si O Si O Si Si O Si O O O O Si O Si Si O O O O O O Si O O Hf O O Hf Hf Hf Hf O Hf O O Hf O Hf Hf Hf Hf O Hf O O O Hf O O Hf Hf O O O O O O O O O O O Hf Hf O O O O O Hf O Hf Hf O Hf Hf O O O Hf O O O O O O O Hf O O O O O O O O O Zr O Zr O O Gd O Zr Zr O O O O Zr Gd O O O Zr O O", "tags": "01110011101001001010010001100110000011100011000111010000011110111111101121121222211212222111122112211222212212121121222121121112222112111112121111111111111111111111111", "positions_angstrom": [[3.092, 1.121, 7.502], [1.511, 10.151, 11.005], [5.512, 5.976, 9.385], [6.722, 8.969, 11.064], [2.183, 6.984, 5.711], [3.866, 6.94, 7.752], [1.655, 2.215, 9.468], [0.386, 6.333, 10.51], [0.866, 1.463, 13.97], [9.058, 6.115, 8.42], [1.174, 0.65, 15.308], [5.565, 9.463, 7.344], [1.804, 0.98, 8.468], [0.633, 4.475, 8.7], [3.583, 2.873, 5.688], [0.832, 9.074, 6.35], [9.65, 3.013, 10.175], [8.568, 6.41, 6.91], [1.957, 10.169, 9.43], [7.041, 9.083, 7.906], [3.903, 4.361, 7.985], [1.41, 8.718, 11.744], [1.005, 6.893, 8.023], [4.42, 4.039, 6.471], [9.868, 6.897, 6.021], [6.108, 7.517, 11.525], [7.125, 6.91, 16.631], [9.535, 0.22, 5.342], [8.294, 2.97, 7.971], [2.612, 0.482, 11.869], [5.626, 10.033, 11.548], [8.001, 0.454, 5.874], [0.483, 0.132, 6.076], [3.167, 1.306, 5.897], [6.786, 10.088, 5.136], [8.024, 4.979, 6.287], [1.745, 5.682, 11.189], [7.708, 5.624, 11.172], [5.982, 3.308, 11.569], [7.524, 7.674, 7.152], [7.779, 2.079, 5.696], [0.487, 0.898, 7.523], [6.965, 8.851, 9.472], [7.984, 5.581, 13.981], [7.997, 10.326, 7.404], [5.934, 3.531, 6.678], [3.774, 6.914, 6.107], [8.247, 2.503, 9.536], [0.697, 3.405, 9.913], [2.458, 1.211, 16.111], [7.532, 3.424, 6.62], [5.295, 4.81, 11.582], [3.947, 5.738, 8.858], [5.308, 9.598, 5.747], [4.627, 8.132, 5.396], [0.841, 7.464, 6.499], [4.285, 0.281, 5.33], [8.216, 0.943, 9.985], [8.174, 9.429, 11.665], [1.319, 9.548, 15.029], [8.931, 0.359, 11.355], [4.343, 5.45, 5.643], [0.082, 5.98, 8.95], [6.134, 6.037, 10.865], [6.87, 3.098, 10.228], [2.086, 6.237, 12.673], [1.456, 4.071, 11.199], [2.963, 5.902, 10.112], [10.502, 0.22, 11.032], [1.712, 0.873, 5.265], [8.197, 4.88, 12.52], [7.073, 3.634, 12.803], [3.75, 2.987, 21.69], [1.438, 4.958, 18.278], [0.428, 4.313, 14.745], [8.951, 8.233, 23.644], [1.911, 8.182, 13.539], [10.248, 2.982, 23.272], [2.336, 8.235, 22.172], [5.0, 2.983, 23.274], [6.471, 9.983, 21.882], [6.668, 4.498, 18.365], [7.449, 6.558, 18.209], [9.0, 6.482, 21.687], [9.49, 10.009, 19.676], [8.95, 1.235, 23.644], [10.247, 6.482, 23.272], [10.249, 9.982, 23.273], [7.585, 1.233, 22.169], [4.614, 1.522, 16.654], [10.339, 5.031, 19.717], [3.844, 6.693, 19.626], [5.93, 7.933, 16.327], [9.0, 9.982, 21.687], [3.702, 8.236, 23.648], [9.703, 5.824, 15.305], [7.922, 8.411, 20.096], [3.701, 4.739, 23.648], [2.335, 4.736, 22.173], [4.155, 2.799, 19.611], [5.569, 2.9, 18.113], [0.892, 4.733, 23.695], [3.701, 1.236, 23.647], [8.951, 4.734, 23.645], [1.222, 6.485, 21.884], [2.481, 4.643, 16.587], [9.001, 2.983, 21.686], [6.144, 8.232, 23.692], [5.286, 2.854, 15.364], [6.473, 2.982, 21.884], [4.268, 5.208, 14.257], [4.999, 9.982, 23.274], [9.837, 2.666, 13.73], [4.911, 0.871, 19.553], [6.143, 1.232, 23.695], [7.844, 0.949, 20.069], [1.222, 2.983, 21.885], [1.222, 9.985, 21.884], [7.586, 4.733, 22.169], [10.29, 8.146, 19.086], [2.334, 1.234, 22.173], [9.475, 3.177, 19.622], [8.64, 10.117, 17.907], [7.585, 8.233, 22.169], [3.393, 9.892, 19.469], [2.61, 4.654, 19.95], [5.092, 5.048, 19.417], [3.75, 9.984, 21.689], [4.998, 6.482, 23.273], [6.471, 6.482, 21.882], [3.751, 6.486, 21.688], [1.655, 9.944, 18.313], [6.606, 5.323, 16.345], [0.893, 8.233, 23.696], [2.5, 1.307, 20.026], [6.532, 0.77, 16.905], [1.443, 1.458, 18.074], [7.829, 4.632, 20.028], [2.468, 6.756, 18.166], [0.893, 1.232, 23.696], [-0.075, 6.021, 17.217], [6.143, 4.732, 23.694], [2.522, 8.224, 20.198], [3.746, 8.91, 13.539], [8.816, 1.375, 12.592], [5.0, 2.22, 12.148], [9.063, 6.679, 19.545], [8.472, 7.334, 15.917], [4.358, 0.372, 12.766], [4.898, 8.356, 19.346], [10.374, 1.295, 19.516], [6.498, 9.967, 18.87], [10.51, 0.898, 16.461], [4.344, 8.918, 15.611], [8.396, 1.431, 16.848], [4.139, 9.971, 17.351], [0.455, 3.205, 18.112], [3.175, 2.496, 17.947], [8.266, 3.107, 18.002], [2.364, 5.389, 14.865], [1.034, 8.113, 17.104], [4.712, 0.306, 14.844], [8.543, 2.564, 15.19], [9.624, 4.237, 12.476], [5.968, 4.409, 14.566], [2.906, 7.409, 15.465], [0.576, 7.005, 14.711]]}, "run_times": ["melt and quench of 2 cells with the learned potential PET-MAD, 64 runs (167 atoms): 2,199 to 8,080 s each on 4 vCPUs (AMD EPYC, Intel Xeon).", "r²SCAN relaxation in VASP, 128 runs (167 atoms): 835 to 5,429 s each on 16 vCPUs (AMD EPYC, Intel Xeon).", "HSE06 single point in VASP, 4 runs (167 atoms): 1,705 to 3,071 s each on 16 vCPUs (AMD EPYC, Intel Xeon)."]}